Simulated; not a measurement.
{"formula": "Ag5AuF4", "space_group": "Cm", "property": "relaxed structure and formation energy", "method": {"name": "r²SCAN", "program": "dft", "known_error": "On oxides and halides in our tests, it missed measured formation enthalpies by 0.07 eV per atom and volumes by 1% on average. Its competing phases and elements may have used any of our builds. Put on one zero, their energies agreed within 0.13 meV per atom in nine of ten, but about one magnetic run in fifty ended in another state."}, "notes": ["A learned potential took the relaxation's first steps, and DFT finished it. No distortion of lower symmetry was looked for, except any that an order of spins or orbitals brings, so the crystal may be unstable against one.", "The values with spin–orbit coupling rest on a further run, with no atom moved. All the others leave it out.", "The hull is built from a list of measured and predicted phases of these elements, in the same method. Most of those were relaxed by a learned potential and then loosely by DFT, which in a few left the potential's cell as it was.", "In our tests the cohesive energies of 22 transition metals missed by 0.4 eV per atom on average, and a compound carries its elements' errors in proportion.", "A label such as Ag1 counts that element's sites, in the structure's order.", "The formation energy is relative to fcc Ag, fcc Au and F₂ molecules.", "Our list of phases has no other structure of this formula, so none was compared.", "r²SCAN puts Cu's and Ag's filled d levels too high, so such a compound's gap is typically 1 to 2 eV too narrow, and can close."], "values": {"formation_energy_eV_per_atom": -0.922, "energy_above_hull_meV_per_atom": 36, "cohesive_energy_eV_per_atom": 3.05, "band_gap_eV": 1.15, "gap_is_direct": false, "least_direct_gap_eV": 1.21, "density_g_per_cm3": 8.35, "volume_Å3_per_atom": 16.16, "magnetic_order": "none", "formation_energy_with_spin_orbit_eV_per_atom": -0.914, "band_gap_with_spin_orbit_eV": 1.05, "least_direct_gap_with_spin_orbit_eV": 1.11, "dimensions_of_bonding": 3, "is_polar": true, "nearest_neighbours_Å": {"Ag–F": 2.28, "Au–F": 2.34}, "neighbours": {"Ag1": "2 F at 2.28 Å (95° apart), 4 Ag (2 at 2.77 and 2 at 2.79 Å) and 1 Au at 2.95 Å", "Ag2": "3 F (1 at 2.30, 1 at 2.37 and 1 at 2.38 Å), 1 Au at 2.71 Å and 3 Ag (1 at 2.77, 1 at 2.79 and 1 at 2.82 Å)", "Ag3": "3 F (1 at 2.32 and 2 at 2.35 Å), 1 Au at 2.73 Å and 3 Ag (2 at 2.77 and 1 at 2.81 Å)", "Au": "2 F at 2.34 Å (88° apart) and 5 Ag (2 at 2.71, 2 at 2.73 and 1 at 2.95 Å)", "F1": "4 Ag at 2.28 to 2.37 Å", "F2": "3 Ag (1 at 2.30, 1 at 2.35 and 1 at 2.38 Å) and 1 Au at 2.34 Å"}, "lowest_mixture_of_other_formulas": [{"formula": "Ag5F4", "space_group": "C2/m", "share_of_atoms": 0.9, "formation_energy_eV_per_atom": -1.064, "structure_is_from": "our own calculations"}, {"formula": "Au", "share_of_atoms": 0.1}], "energy_above_that_mixture_meV_per_atom": 36}, "structure": {"cell": {"a": 6.188, "b": 10.458, "c": 5.45, "beta": 113.61}, "sites": [["Ag", "2a", 0, 0, 0], ["Ag", "4b", 0.0274, 0.1349, 0.4536], ["Ag", "4b", 0.1131, 0.3658, 0.9967], ["Au", "2a", 0.6495, 0, 0.4417], ["F", "4b", 0.2151, 0.1606, 0.9241], ["F", "4b", 0.4183, 0.1554, 0.5295]], "relaxed_in": "r²SCAN", "before_relaxation": {"source": "a calculated one from the Alexandria database", "space_group": "Cm", "cell": {"a": 6.245, "b": 10.702, "c": 5.605, "beta": 113.71}, "sites": [["Ag", "2a", 0, 0, 0], ["Ag", "4b", 0.0279, 0.1342, 0.4506], ["Ag", "4b", 0.1122, 0.3662, 0.9933], ["Au", "2a", 0.6474, 0, 0.4319], ["F", "4b", 0.2091, 0.1605, 0.9169], ["F", "4b", 0.4239, 0.1546, 0.5283]]}}, "notes_on_the_results": {"notes": ["Through its 2 F, Ag1 shares corners with 6 Ag (Ag–F–Ag 93 to 122°). Through its 3 F, Ag2 shares edges with 2 Ag, and corners with 3 Ag (Ag–F–Ag 93 to 114°). Through its 3 F, Ag3 shares edges with 2 Ag, and corners with 4 Ag (Ag–F–Ag 115 to 122°). That count leaves out Au.", "The relaxed crystal is itself among the listed phases, one from Alexandria.", "No lower state came from starting with parallel or opposed spins.", "The band gap is indirect, from a point near k = (0.57, 0.02, −0.23) to the zone-boundary point k = (0.5, 0.5, −0.5). The least direct gap lies at a point near k = (0.5, 0, −0.54). Here k is in the reciprocal axes of the conventional cell."]}, "run_times": {"relaxation_and_ground_state": ["The learned potential PET-MAD, first guess at the structure, which DFT may not use (10 atoms): 10 s on 4 vCPUs (AMD EPYC).", "r²SCAN single point, 5 runs (10 atoms): from 8 s (36 k-points) to 30 s (252 k-points) on 4 vCPUs (AMD EPYC), summing to 84 s.", "r²SCAN relaxation (10 atoms, 60 k-points, 7 steps): 23 s on 4 vCPUs (AMD EPYC).", "r²SCAN single point with band energies, 3 runs (10 atoms, 60 k-points): from 13 s (bands at 15 k-points) to 27 s (bands at 128 k-points) on 4 vCPUs (AMD EPYC), summing to 55 s.", "r²SCAN+SOC single point with band energies (10 atoms, 36 k-points, bands at 12 k-points): 15 s on 16 vCPUs (AMD EPYC).", "Together these used 15 vCPU-minutes."]}}